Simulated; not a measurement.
{"formula": "Y3Co4B4C3", "space_group": "I4/mmm", "property": "magnetic ground state among collinear orders", "method": {"name": "r²SCAN", "program": "dft", "known_error": "On metals of V to Ni other than oxides and halides in our tests, it told rightly whether a magnet has a net moment or is an antiferromagnet in 82 of 96, made strong magnets' net moments 14% too large on average, and gave moments to 13 of 22 that have no magnetic order. Its competing phases and elements may have used any of our builds. Put on one zero, their energies agreed within 0.13 meV per atom in nine of ten, but about one magnetic run in fifty ended in another state."}, "notes": ["The moments are spins alone, and a site's is that within a sphere whose radius is about 0.4 of its atom's shortest bond.", "A label such as B1 counts that element's sites, in the structure's order.", "r²SCAN puts the magnetic metals Cr, Fe and Co too low in energy beside many of their compounds, so one that has been made can seem unstable, most of all where that element is among its competing phases.", "Plain r²SCAN's moments in the antiferromagnetic metals that we tested were about right where the measured ones are large, but 1 to 2 μB too high where those are about 2 μB or less. Plain r²SCAN also gives moments, small or large, to many metals that have no magnetic order."], "caution": "Some of these results are doubtful; see the notes after them.", "values": {"magnetic_order": "antiferromagnetic", "kind_of_order_is_decided_in_this_method": true, "net_moment_μB_per_formula_unit": 0.0, "site_moments_μB": {"Co": [1.1, -1.1], "B1": [0.05, -0.05], "B2": [0.05, -0.05]}, "list_of_orders": [{"order": "the ground state's order (spins opposed in none of the Co–Co pairs at 2.49 Å, all at 5.21 Å and all at 7.71 Å)", "energy_meV_per_magnetic_atom": -26}, {"order": "spins opposed in none of the Co–Co pairs at 2.49 Å, all at 5.21 Å and none at 7.71 Å", "energy_meV_per_magnetic_atom": -23}, {"order": "spins opposed in none of the Co–Co pairs at 2.49 Å, none at 5.21 Å and all at 7.71 Å (0.8 μB on Co)", "energy_meV_per_magnetic_atom": -5.3}, {"order": "parallel spins (0.8 μB on Co)", "energy_meV_per_magnetic_atom": 0}]}, "structure": {"cell": {"a": 3.52, "c": 25.98}, "sites": [["Y", "2a", 0, 0, 0], ["Y", "4e", 0, 0, 0.2986], ["Co", "8g", 0, 0.5, 0.1009], ["B", "4e", 0, 0, 0.1461], ["B", "4e", 0, 0, 0.4424], ["C", "2b", 0, 0, 0.5], ["C", "4e", 0, 0, 0.204]], "relaxed_in": "r²SCAN", "starting_structure": "a calculated one from the Open Quantum Materials Database"}, "ground_state": {"method": "r²SCAN", "program": "dft", "energy_above_hull_meV_per_atom": 58}, "notes_on_the_results": {"notes": ["By their coarse meshes of k-points, the list's energies can be several meV off.", "Spins are parallel out to 4.98 Å, and opposed in all of the Co–Co pairs at 5.24 Å and in none at 5.57 Å. The spins form alternating (001) layers, 5.2 to 7.7 Å apart.", "This is the lowest state found from 15 collinear starts. The list's distances and energies, per Co, are from rougher runs with fewer k-points, on the structure relaxed from parallel spins. With the two compared states relaxed and with the full k-points, this state lies 29 meV per Co below parallel spins. The list leaves out further states, from +18.1 up."]}}